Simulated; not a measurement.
{"series": "dissociative adsorption, as the reaction changes (crystal: GaAs; face: (110); cover of the other sites: none; at two bonded surface atoms (bare In and bare As))", "what_changes": "the reaction", "about": "These values are gathered from the members' own records, and the series may have further members that aren't given here. A pair of members is compared in the methods that have both. The methods disagree on it if two put it in opposite orders, each by more than any stated margin, and it's otherwise too close to tell if one is within that margin. Signs are counted likewise. A percentage is null where the mean size is within the margin. Agreement between methods doesn't show that they're right.", "quantities": [{"quantity": "the barrier from the lowest earlier minimum on the surface to the saddle, in eV", "methods_and_checks": ["Plane-wave PAW DFT on slabs in the DFT code, with no zero-point terms. A learned potential proposed the structures, r²SCAN+rVV10 converged them, and any other method is a single point on those. This sort of step missed our check against measurements. Against 3 measured activation energies of hydrides' and HCl's sticking on Si(001) and Ge(001), with zero-point terms added and the lowest of our mechanisms for each, r²SCAN+rVV10 was off by 0.33 eV on average (98% of their mean size), and too low in each. On the same structures the error was 0.26 eV (77%) in HSE06-D3(BJ), 0.21 eV (62%) in rev-vdW-DF2, 0.19 eV (57%) in RPBE. An apparent activation energy of sticking is only a rough measure of the saddle's energy from the gas. RPBE has no dispersion term, so can put a state that dispersion binds, as it does a large adsorbed molecule, far too high. The methods' agreement is therefore also counted without it."], "members": [{"member": "AsH₃(g) → AsH₂* + H*", "r²SCAN+rVV10": 1.27, "HSE06-D3(BJ)": 1.32, "rev-vdW-DF2": 1.23, "RPBE": 1.25, "ωB97M-V": 1.6}, {"member": "Ga(CH₃)₃(g) → Ga(CH₃)₂* + CH₃*", "note": "No path was found."}, {"member": "PH₃(g) → PH₂* + H*", "note": "Its own record lists a doubt.", "r²SCAN+rVV10": 1.53, "HSE06-D3(BJ)": 1.6, "rev-vdW-DF2": 1.47, "RPBE": 1.43, "ωB97M-V": 1.8}], "agreement": {"margin": 0.03, "all methods but RPBE": {"on_each_member's_sign": {"agree": 2, "disagree": 0}, "on_each_pair's_order": {"agree": 1, "disagree": 0}}, "all methods": {"on_each_member's_sign": {"agree": 2, "disagree": 0}, "on_each_pair's_order": {"agree": 1, "disagree": 0}}, "HSE06-D3(BJ) against r²SCAN+rVV10": {"on_each_member's_sign": {"agree": 2, "disagree": 0}, "on_each_pair's_order": {"agree": 1, "disagree": 0}, "mean_difference": 0.06, "mean_absolute_difference_as_percent_of_the_mean_size": 4.3, "mean_absolute_difference_in_changes_between_members_as_percent_of_their_mean_size": 7.7}, "rev-vdW-DF2 against r²SCAN+rVV10": {"on_each_member's_sign": {"agree": 2, "disagree": 0}, "on_each_pair's_order": {"agree": 1, "disagree": 0}, "mean_difference": -0.05, "mean_absolute_difference_as_percent_of_the_mean_size": 3.6, "mean_absolute_difference_in_changes_between_members_as_percent_of_their_mean_size": 7.7}, "ωB97M-V against r²SCAN+rVV10": {"on_each_member's_sign": {"agree": 2, "disagree": 0}, "on_each_pair's_order": {"agree": 1, "disagree": 0}, "mean_difference": 0.3, "mean_absolute_difference_as_percent_of_the_mean_size": 21.4, "mean_absolute_difference_in_changes_between_members_as_percent_of_their_mean_size": 23.1}, "RPBE against r²SCAN+rVV10": {"on_each_member's_sign": {"agree": 2, "disagree": 0}, "on_each_pair's_order": {"agree": 1, "disagree": 0}, "mean_difference": -0.06, "mean_absolute_difference_as_percent_of_the_mean_size": 4.3, "mean_absolute_difference_in_changes_between_members_as_percent_of_their_mean_size": 30.8}}}, {"quantity": "the largest rise on the whole way from the reactants to the products, any desorption included, in eV", "methods_and_checks": ["Plane-wave PAW DFT on slabs in the DFT code, with no zero-point terms. A learned potential proposed the structures, r²SCAN+rVV10 converged them, and any other method is a single point on those. This sort of step missed our check against measurements. Against 3 measured activation energies of hydrides' and HCl's sticking on Si(001) and Ge(001), with zero-point terms added and the lowest of our mechanisms for each, r²SCAN+rVV10 was off by 0.33 eV on average (98% of their mean size), and too low in each. On the same structures the error was 0.26 eV (77%) in HSE06-D3(BJ), 0.21 eV (62%) in rev-vdW-DF2, 0.19 eV (57%) in RPBE. An apparent activation energy of sticking is only a rough measure of the saddle's energy from the gas. RPBE has no dispersion term, so can put a state that dispersion binds, as it does a large adsorbed molecule, far too high. The methods' agreement is therefore also counted without it."], "members": [{"member": "AsH₃(g) → AsH₂* + H*", "r²SCAN+rVV10": 1.27, "HSE06-D3(BJ)": 1.32, "rev-vdW-DF2": 1.23, "RPBE": 1.25, "ωB97M-V": 1.6}, {"member": "Ga(CH₃)₃(g) → Ga(CH₃)₂* + CH₃*", "note": "No path was found."}, {"member": "PH₃(g) → PH₂* + H*", "note": "Its own record lists a doubt.", "r²SCAN+rVV10": 1.53, "HSE06-D3(BJ)": 1.6, "rev-vdW-DF2": 1.47, "RPBE": 1.43, "ωB97M-V": 1.8}], "agreement": {"margin": 0.03, "all methods but RPBE": {"on_each_member's_sign": {"agree": 2, "disagree": 0}, "on_each_pair's_order": {"agree": 1, "disagree": 0}}, "all methods": {"on_each_member's_sign": {"agree": 2, "disagree": 0}, "on_each_pair's_order": {"agree": 1, "disagree": 0}}, "HSE06-D3(BJ) against r²SCAN+rVV10": {"on_each_member's_sign": {"agree": 2, "disagree": 0}, "on_each_pair's_order": {"agree": 1, "disagree": 0}, "mean_difference": 0.06, "mean_absolute_difference_as_percent_of_the_mean_size": 4.3, "mean_absolute_difference_in_changes_between_members_as_percent_of_their_mean_size": 7.7}, "rev-vdW-DF2 against r²SCAN+rVV10": {"on_each_member's_sign": {"agree": 2, "disagree": 0}, "on_each_pair's_order": {"agree": 1, "disagree": 0}, "mean_difference": -0.05, "mean_absolute_difference_as_percent_of_the_mean_size": 3.6, "mean_absolute_difference_in_changes_between_members_as_percent_of_their_mean_size": 7.7}, "ωB97M-V against r²SCAN+rVV10": {"on_each_member's_sign": {"agree": 2, "disagree": 0}, "on_each_pair's_order": {"agree": 1, "disagree": 0}, "mean_difference": 0.3, "mean_absolute_difference_as_percent_of_the_mean_size": 21.4, "mean_absolute_difference_in_changes_between_members_as_percent_of_their_mean_size": 23.1}, "RPBE against r²SCAN+rVV10": {"on_each_member's_sign": {"agree": 2, "disagree": 0}, "on_each_pair's_order": {"agree": 1, "disagree": 0}, "mean_difference": -0.06, "mean_absolute_difference_as_percent_of_the_mean_size": 4.3, "mean_absolute_difference_in_changes_between_members_as_percent_of_their_mean_size": 30.8}}}, {"quantity": "the saddle's energy from the gas, in eV", "methods_and_checks": ["Plane-wave PAW DFT on slabs in the DFT code, with no zero-point terms. A learned potential proposed the structures, r²SCAN+rVV10 converged them, and any other method is a single point on those. This sort of step missed our check against measurements. Against 3 measured activation energies of hydrides' and HCl's sticking on Si(001) and Ge(001), with zero-point terms added and the lowest of our mechanisms for each, r²SCAN+rVV10 was off by 0.33 eV on average (98% of their mean size), and too low in each. On the same structures the error was 0.26 eV (77%) in HSE06-D3(BJ), 0.21 eV (62%) in rev-vdW-DF2, 0.19 eV (57%) in RPBE. An apparent activation energy of sticking is only a rough measure of the saddle's energy from the gas. RPBE has no dispersion term, so can put a state that dispersion binds, as it does a large adsorbed molecule, far too high. The methods' agreement is therefore also counted without it."], "members": [{"member": "AsH₃(g) → AsH₂* + H*", "r²SCAN+rVV10": 0.63, "HSE06-D3(BJ)": 0.53, "rev-vdW-DF2": 0.74, "RPBE": 1.19, "ωB97M-V": 0.93}, {"member": "Ga(CH₃)₃(g) → Ga(CH₃)₂* + CH₃*", "note": "No path was found."}, {"member": "PH₃(g) → PH₂* + H*", "note": "Its own record lists a doubt.", "r²SCAN+rVV10": 0.72, "HSE06-D3(BJ)": 0.66, "rev-vdW-DF2": 0.83, "RPBE": 1.27, "ωB97M-V": 1.03}], "agreement": {"margin": 0.03, "all methods but RPBE": {"on_each_member's_sign": {"agree": 2, "disagree": 0}, "on_each_pair's_order": {"agree": 1, "disagree": 0}}, "all methods": {"on_each_member's_sign": {"agree": 2, "disagree": 0}, "on_each_pair's_order": {"agree": 1, "disagree": 0}}, "HSE06-D3(BJ) against r²SCAN+rVV10": {"on_each_member's_sign": {"agree": 2, "disagree": 0}, "on_each_pair's_order": {"agree": 1, "disagree": 0}, "mean_difference": -0.08, "mean_absolute_difference_as_percent_of_the_mean_size": 11.9, "mean_absolute_difference_in_changes_between_members_as_percent_of_their_mean_size": 44.4}, "rev-vdW-DF2 against r²SCAN+rVV10": {"on_each_member's_sign": {"agree": 2, "disagree": 0}, "on_each_pair's_order": {"agree": 1, "disagree": 0}, "mean_difference": 0.11, "mean_absolute_difference_as_percent_of_the_mean_size": 16.3, "mean_absolute_difference_in_changes_between_members_as_percent_of_their_mean_size": 0.0}, "ωB97M-V against r²SCAN+rVV10": {"on_each_member's_sign": {"agree": 2, "disagree": 0}, "on_each_pair's_order": {"agree": 1, "disagree": 0}, "mean_difference": 0.305, "mean_absolute_difference_as_percent_of_the_mean_size": 45.2, "mean_absolute_difference_in_changes_between_members_as_percent_of_their_mean_size": 11.1}, "RPBE against r²SCAN+rVV10": {"on_each_member's_sign": {"agree": 2, "disagree": 0}, "on_each_pair's_order": {"agree": 1, "disagree": 0}, "mean_difference": 0.555, "mean_absolute_difference_as_percent_of_the_mean_size": 82.2, "mean_absolute_difference_in_changes_between_members_as_percent_of_their_mean_size": 11.1}}}, {"quantity": "the adsorption energy, in eV", "methods_and_checks": ["Plane-wave PAW DFT on slabs in the DFT code, with no zero-point terms. A learned potential proposed the structures, r²SCAN+rVV10 converged them, and any other method is a single point on those. This sort of step missed our check against measurements. Against 3 measured activation energies of hydrides' and HCl's sticking on Si(001) and Ge(001), with zero-point terms added and the lowest of our mechanisms for each, r²SCAN+rVV10 was off by 0.33 eV on average (98% of their mean size), and too low in each. On the same structures the error was 0.26 eV (77%) in HSE06-D3(BJ), 0.21 eV (62%) in rev-vdW-DF2, 0.19 eV (57%) in RPBE. An apparent activation energy of sticking is only a rough measure of the saddle's energy from the gas. RPBE has no dispersion term, so can put a state that dispersion binds, as it does a large adsorbed molecule, far too high. The methods' agreement is therefore also counted without it."], "members": [{"member": "AsH₃(g) → AsH₂* + H*", "r²SCAN+rVV10": -0.63, "HSE06-D3(BJ)": -0.79, "rev-vdW-DF2": -0.48, "RPBE": -0.06, "ωB97M-V": -0.67}, {"member": "Ga(CH₃)₃(g) → Ga(CH₃)₂* + CH₃*", "note": "Its own record lists a doubt.", "r²SCAN+rVV10": -0.97, "HSE06-D3(BJ)": -1.14, "rev-vdW-DF2": -0.74, "RPBE": 0.24, "ωB97M-V": -0.96}, {"member": "PH₃(g) → PH₂* + H*", "note": "Its own record lists a doubt.", "r²SCAN+rVV10": -0.81, "HSE06-D3(BJ)": -0.95, "rev-vdW-DF2": -0.64, "RPBE": -0.16, "ωB97M-V": -0.77}], "agreement": {"margin": 0.03, "all methods but RPBE": {"on_each_member's_sign": {"agree": 3, "disagree": 0}, "on_each_pair's_order": {"agree": 3, "disagree": 0}}, "all methods": {"on_each_member's_sign": {"agree": 2, "disagree": 1}, "on_each_pair's_order": {"agree": 1, "disagree": 2}}, "HSE06-D3(BJ) against r²SCAN+rVV10": {"on_each_member's_sign": {"agree": 3, "disagree": 0}, "on_each_pair's_order": {"agree": 3, "disagree": 0}, "mean_difference": -0.157, "mean_absolute_difference_as_percent_of_the_mean_size": 19.5, "mean_absolute_difference_in_changes_between_members_as_percent_of_their_mean_size": 8.8}, "rev-vdW-DF2 against r²SCAN+rVV10": {"on_each_member's_sign": {"agree": 3, "disagree": 0}, "on_each_pair's_order": {"agree": 3, "disagree": 0}, "mean_difference": 0.183, "mean_absolute_difference_as_percent_of_the_mean_size": 22.8, "mean_absolute_difference_in_changes_between_members_as_percent_of_their_mean_size": 23.5}, "ωB97M-V against r²SCAN+rVV10": {"on_each_member's_sign": {"agree": 3, "disagree": 0}, "on_each_pair's_order": {"agree": 3, "disagree": 0}, "mean_difference": 0.00333, "mean_absolute_difference_as_percent_of_the_mean_size": 3.7, "mean_absolute_difference_in_changes_between_members_as_percent_of_their_mean_size": 23.5}, "RPBE against r²SCAN+rVV10": {"on_each_member's_sign": {"agree": 2, "disagree": 1}, "on_each_pair's_order": {"agree": 1, "disagree": 2}, "mean_difference": 0.81, "mean_absolute_difference_as_percent_of_the_mean_size": 100.8, "mean_absolute_difference_in_changes_between_members_as_percent_of_their_mean_size": 188.2}}}, {"quantity": "the reaction energy, in eV", "methods_and_checks": ["Plane-wave PAW DFT on slabs in the DFT code, with no zero-point terms. A learned potential proposed the structures, r²SCAN+rVV10 converged them, and any other method is a single point on those. This sort of step missed our check against measurements. Against 3 measured activation energies of hydrides' and HCl's sticking on Si(001) and Ge(001), with zero-point terms added and the lowest of our mechanisms for each, r²SCAN+rVV10 was off by 0.33 eV on average (98% of their mean size), and too low in each. On the same structures the error was 0.26 eV (77%) in HSE06-D3(BJ), 0.21 eV (62%) in rev-vdW-DF2, 0.19 eV (57%) in RPBE. An apparent activation energy of sticking is only a rough measure of the saddle's energy from the gas. RPBE has no dispersion term, so can put a state that dispersion binds, as it does a large adsorbed molecule, far too high. The methods' agreement is therefore also counted without it."], "members": [{"member": "AsH₃(g) → AsH₂* + H*", "r²SCAN+rVV10": -0.69, "HSE06-D3(BJ)": -0.85, "rev-vdW-DF2": -0.55, "RPBE": -0.14, "ωB97M-V": -0.72}, {"member": "Ga(CH₃)₃(g) → Ga(CH₃)₂* + CH₃*", "note": "Its own record lists a doubt.", "r²SCAN+rVV10": -1.16, "HSE06-D3(BJ)": -1.38, "rev-vdW-DF2": -0.92, "RPBE": 0.09, "ωB97M-V": -1.26}, {"member": "PH₃(g) → PH₂* + H*", "note": "Its own record lists a doubt.", "r²SCAN+rVV10": -0.48, "HSE06-D3(BJ)": -0.6, "rev-vdW-DF2": -0.34, "RPBE": 0.06, "ωB97M-V": -0.51}], "agreement": {"margin": 0.03, "all methods but RPBE": {"on_each_member's_sign": {"agree": 3, "disagree": 0}, "on_each_pair's_order": {"agree": 3, "disagree": 0}}, "all methods": {"on_each_member's_sign": {"agree": 1, "disagree": 2}, "on_each_pair's_order": {"agree": 1, "disagree": 1, "too_close_to_tell": 1}}, "HSE06-D3(BJ) against r²SCAN+rVV10": {"on_each_member's_sign": {"agree": 3, "disagree": 0}, "on_each_pair's_order": {"agree": 3, "disagree": 0}, "mean_difference": -0.167, "mean_absolute_difference_as_percent_of_the_mean_size": 21.5, "mean_absolute_difference_in_changes_between_members_as_percent_of_their_mean_size": 14.7}, "rev-vdW-DF2 against r²SCAN+rVV10": {"on_each_member's_sign": {"agree": 3, "disagree": 0}, "on_each_pair's_order": {"agree": 3, "disagree": 0}, "mean_difference": 0.173, "mean_absolute_difference_as_percent_of_the_mean_size": 22.3, "mean_absolute_difference_in_changes_between_members_as_percent_of_their_mean_size": 14.7}, "ωB97M-V against r²SCAN+rVV10": {"on_each_member's_sign": {"agree": 3, "disagree": 0}, "on_each_pair's_order": {"agree": 3, "disagree": 0}, "mean_difference": -0.0533, "mean_absolute_difference_as_percent_of_the_mean_size": 6.9, "mean_absolute_difference_in_changes_between_members_as_percent_of_their_mean_size": 10.3}, "RPBE against r²SCAN+rVV10": {"on_each_member's_sign": {"agree": 1, "disagree": 2}, "on_each_pair's_order": {"agree": 1, "disagree": 1, "too_close_to_tell": 1}, "mean_difference": 0.78, "mean_absolute_difference_as_percent_of_the_mean_size": 100.4, "mean_absolute_difference_in_changes_between_members_as_percent_of_their_mean_size": 104.4}}}]}